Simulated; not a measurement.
{"formula": "GaAlAs2", "space_group": "P-4m2", "property": "a dopant's or impurity's charge states, levels and formation energy", "of": {"defect": "interstitial Fe"}, "series": ["Guests between the atoms in GaAlAs2 (P-4m2)", "Fe between the atoms in different crystals"], "results": {"r²SCAN": {"method": {"name": "r²SCAN supercell at one k-point, searched from several starting structures in PBEsol, corrected for its size, and set against HSE06's band edges, with the energies of the states that are stable or nearly so from a larger supercell of 96 atoms at four k-points", "program": "VASP 6.6.1 for the supercells and the alignment of the band edges, and our DFT code for the host's permittivities, gap in HSE06 and competing phases, with our own scripts for the search, the relaxations and the size correction", "known_error": "As it's run here, against 10 measured levels of interstitials (all in Si or Ge), this method was 0.08 eV off on average, or 7% of the gap (18% at worst), where guessing mid-gap is 27% off. Any that it didn't find in the gap (2) count as at its edge. That passed our mark. The tests of the method as it's run here weren't blind: the calculation, and our rules for which values count, were refined after results on those cases had been seen, though nothing was fitted to them. Formation energies were checked only for 8 interstitial 3d metals in Si, and were 0.43 eV (16%) from measured ones on average, and mostly too low.", "formation_energies": "They are VASP's, all lowered by 0.01 eV, which is our DFT code's difference from it on single points at a charge of +1, each with its own elements. That is because VASP's PAW files here are lighter."}, "values": {"host_band_gap_in_HSE06_eV": 1.85, "stable_charges": [2, 1, 0], "transition_levels": [{"charges": "+2/+1", "above_valence_band_eV": 0.23, "below_conduction_band_eV": 1.62}, {"charges": "+1/0", "above_valence_band_eV": 1.16, "below_conduction_band_eV": 0.69}], "formation_energy_with_fermi_level_at_valence_band_top_eV": {"+3": 1.3, "+2": 1.12, "+1": 1.35, "0": 2.51, "-1": 4.87}, "formation_energy_with_fermi_level_in_mid_gap_eV": 2.27, "growth_for_these_energies": {"favours_the_defect": "most", "chemical_potentials_from_elements_at_0_K_eV": {"Fe": 0.0}, "in_equilibrium_with": ["elemental Fe"]}, "unpaired_electrons": {"+2": 4, "+1": 3, "0": 2}, "capture_of_a_carrier": {"check_of_the_relaxation_energy": {"method": "r²SCAN in VASP, on its own structures, corrected for each cell's size", "in_the_first_supercell_at_one_k_point_eV": 0.25, "in_96_atoms_with_four_k_points_eV": 0.25}, "charge_before": 0, "captures": "hole", "zero_phonon_line_eV": 1.16, "relaxation_energy_eV": 0.25, "mean_phonon_energy_meV": 26, "huang_rhys_factor": 9.8, "classical_barrier_to_nonradiative_capture_eV": 0.82, "emission_peak_if_radiative_eV": 0.91, "emission_width_at_300_K_eV": 0.28}}, "bader_charges": {"method": "Bader's partition of r²SCAN's density in our DFT code, on VASP's structures and spins, in units of e. They are usually much smaller than formal charges.", "by_the_cell's_charge": {"+2": {"guest": 0.67, "nearest_neighbours": [{"element": "Ga", "count": 1, "mean_charge": 0.76, "in_the_perfect_crystal": 0.78}, {"element": "Al", "count": 4, "mean_charge": 2.1, "in_the_perfect_crystal": 2.11}, {"element": "As", "count": 4, "mean_charge": -1.43, "in_the_perfect_crystal": -1.45}]}, "+1": {"guest": 0.4, "nearest_neighbours": [{"element": "Ga", "count": 2, "mean_charge": 0.7, "in_the_perfect_crystal": 0.78}, {"element": "Al", "count": 2, "mean_charge": 2.09, "in_the_perfect_crystal": 2.11}, {"element": "As", "count": 6, "mean_charge": -1.41, "in_the_perfect_crystal": -1.45}]}, "0": {"guest": 0.14, "nearest_neighbours": [{"element": "Ga", "count": 2, "mean_charge": 0.68, "in_the_perfect_crystal": 0.78}, {"element": "Al", "count": 2, "mean_charge": 2.1, "in_the_perfect_crystal": 2.11}, {"element": "As", "count": 6, "mean_charge": -1.43, "in_the_perfect_crystal": -1.45}]}}}, "second_code": {"method": "Our DFT code repeated the stable states in r²SCAN as single points on VASP's structures and spins, with its own PAW files and its own energies of the elements. It then searched each for a lower electronic state, with the spin free and the atoms held. The structures, the band edges, any change in a larger supercell and any hydrogen-like estimate are taken from the first calculation, so those aren't checked.", "levels_above_valence_band": {"(+2/+1)": {"VASP_eV": 0.23, "dft_eV": 0.23, "difference_as_percent_of_the_gap": 0.3}, "(+1/0)": {"VASP_eV": 1.16, "dft_eV": 1.18, "difference_as_percent_of_the_gap": 0.9}}, "formation_energy_from_the_elements_in_mid_gap": {"VASP_eV": 2.28, "dft_eV": 2.27, "difference_as_percent": -0.3}, "search_by_charge": {"+2": "It found no state more than 0.05 eV lower.", "+1": "It found no state more than 0.05 eV lower.", "0": "It found no state more than 0.05 eV lower."}}}, "HSE06": {"method": {"name": "HSE06 supercell at one k-point, with the atoms relaxed from where r²SCAN left them after a search in PBEsol, and corrected for its size, with r²SCAN's changes of energy in a larger supercell of 96 atoms at four k-points", "program": "Our DFT code, after the semilocal runs in VASP 6.6.1, with our own scripts for the search, the relaxations and the size correction", "known_error": "As it's run here, against 9 measured levels of interstitials (all in Si or Ge), this method was 0.13 eV off on average, or 12% of the gap (28% at worst), where guessing mid-gap is 26% off. Any that it didn't find in the gap (2) count as at its edge. That missed our pass mark, since it lacked over a fifth of the levels. It gave no value for 1 more. The tests of the method as it's run here weren't blind: the calculation, and our rules for which values count, were refined after results on those cases had been seen, though nothing was fitted to them."}, "values": {"host_band_gap_eV": 1.85, "stable_charges": [2, 1, 0], "transition_levels": [{"charges": "+2/+1", "above_valence_band_eV": 0.23, "below_conduction_band_eV": 1.61}, {"charges": "+1/0", "above_valence_band_eV": 1.64, "below_conduction_band_eV": 0.2}], "capture_of_a_carrier": {"check_of_the_relaxation_energy": {"method": "r²SCAN in VASP, on its own structures, corrected for each cell's size", "in_the_first_supercell_at_one_k_point_eV": 0.3, "in_96_atoms_with_four_k_points_eV": 0.28}, "charge_before": 2, "captures": "electron", "zero_phonon_line_eV": 1.61, "relaxation_energy_eV": 0.34, "mean_phonon_energy_meV": null, "huang_rhys_factor": null, "classical_barrier_to_nonradiative_capture_eV": null, "emission_peak_if_radiative_eV": 1.27, "emission_width_at_300_K_eV": 0.32}}}, "DD-RSH-CAM": {"method": {"name": "DD-RSH-CAM supercell at one k-point, with the atoms relaxed from where r²SCAN left them after a search in PBEsol, and also from where the other hybrid did, and corrected for its size, with r²SCAN's changes of energy in a larger supercell of 96 atoms at four k-points", "program": "Our DFT code, after the semilocal runs in VASP 6.6.1, with our own scripts for the search, the relaxations and the size correction", "known_error": "As it's run here, against 9 measured levels of interstitials (all in Si or Ge), this method was 0.23 eV off on average, or 20% of the gap (54% at worst), and mostly too high, where guessing mid-gap is 26% off. Any that it didn't find in the gap (2) count as at its edge. That missed our pass mark, since it lacked over a fifth of the levels. It gave no value for 1 more. The tests of the method as it's run here weren't blind: the calculation, and our rules for which values count, were refined after results on those cases had been seen, though nothing was fitted to them."}, "values": {"host_band_gap_eV": 2.01, "stable_charges": [2, 1, 0], "transition_levels": [{"charges": "+2/+1", "above_valence_band_eV": 0.91, "below_conduction_band_eV": 1.11}, {"charges": "+1/0", "above_valence_band_eV": 1.94, "below_conduction_band_eV": 0.07, "doubt": "One of its states may have a widely spread carrier, so it is less sure"}], "capture_of_a_carrier": {"check_of_the_relaxation_energy": {"method": "r²SCAN in VASP, on its own structures, corrected for each cell's size", "in_the_first_supercell_at_one_k_point_eV": 0.3, "in_96_atoms_with_four_k_points_eV": 0.28}, "charge_before": 2, "captures": "electron", "zero_phonon_line_eV": 1.11, "relaxation_energy_eV": 0.39, "mean_phonon_energy_meV": null, "huang_rhys_factor": null, "classical_barrier_to_nonradiative_capture_eV": null, "emission_peak_if_radiative_eV": 0.71, "emission_width_at_300_K_eV": 0.34}}}}, "agreement": "The functionals r²SCAN, HSE06 and DD-RSH-CAM agree that this defect can turn positive (a donor level), and that it is stable at a charge of +2, +1 and 0. A level counts here however deep it is, and needn't dope the crystal. Of the levels that can be compared, (+1/0) differs most: r²SCAN, HSE06 and DD-RSH-CAM put it 63%, 89% and 97% of the way up their gaps, and differ by 34% of the gap. These results aren't independent: the hybrids start from r²SCAN's structures and spins, or from each other's, and try no other charge, and r²SCAN takes HSE06's band edges. At a charge of 0 their spins differ, with a net moment of 2 μB in r²SCAN, 2 μB in HSE06 and 4 μB in DD-RSH-CAM.", "formation_energy_from_the_elements_in_mid_gap": {"about": "The guest comes from its element at 0 K, and any atom that it replaces returns to its own, so no compound limits their chemical potentials. The Fermi level is in the middle of HSE06's gap, and each method has its own lowest charge there. The elements have r²SCAN's structures and magnetic orders in each method, but for weak moments and moves worth under 0.05 eV, and any change that r²SCAN found in a larger supercell is added in each. Unless it's noted otherwise, the r²SCAN and rev-vdW-DF2 values are VASP's, shifted by our DFT code's difference from it on single points in r²SCAN. The HSE06 value comes from the same code and supercells as its levels, with no dispersion forces. The rev-vdW-DF2 value comes from single points in VASP on r²SCAN's structures and spins, at each charge within 0.5 eV of the lowest in r²SCAN. HSE06's and rev-vdW-DF2's formation energies haven't been checked against measurements. The charge in mid-gap is +1 in r²SCAN, +1 in HSE06, 0 in rev-vdW-DF2. HSE06's value rests on elemental Fe, and a hybrid is poorly suited to a magnetic metal.", "r²SCAN": {"program": "VASP, shifted towards our DFT code", "charge": 1, "energy_eV": 2.27}, "HSE06": {"program": "our DFT code", "charge": 1, "energy_eV": 1.67, "by_charge_with_fermi_level_at_valence_band_top_eV": {"+2": 0.51, "+1": 0.74, "0": 2.39}}, "rev-vdW-DF2": {"program": "VASP, shifted towards our DFT code", "charge": 0, "energy_eV": 2.45}, "agreement": {"on_the_sign": "they agree", "spread_eV": 0.78, "spread_as_percent_of_the_mean_size": 37}}, "explaining_quantities": {"about": "These are for the first supercell, and the charges that came out stable, except those whose energy is only an estimate. Each functional relaxes from the last one's structure, and stops once it's predicted to gain under 8 meV more (16 in r²SCAN, after its first step), so distances may be a few hundredths of an Å off its own minimum, or still the last one's. One k-point can split bonds that should be equal, by as much as 6% for a soft centre in a narrow gap, and so a splitting of that size doesn't show a real distortion. A guest's move off its site may be false too. Orbitals are Kohn–Sham ones at the supercell's one k-point, which misses the band edges, and count from that functional's own valence-band top with no correction for the cell's charge, so they aren't transition levels. The nearest atoms needn't all be bonded.", "host_band_edges_on_r²SCAN's_structure_with_the_mean_potentials_aligned": {"r²SCAN": {"valence_band_top_eV": 0.0, "conduction_band_bottom_eV": 1.45}, "HSE06": {"valence_band_top_eV": -0.2, "conduction_band_bottom_eV": 1.65}}, "host_static_permittivity_in_r²SCAN_principal_values": [11.8, 11.8, 11.8], "r²SCAN": {"moments_and_shares": "within VASP's atomic spheres", "by_charge": {"+2": {"nearest_atoms_Å": {"As": [2.44, 2.48, 2.49, 2.53], "Al": [2.85, 2.88, 2.95, 2.95], "Ga": [2.86, 2.99]}, "largest_move_of_a_host_atom_Å": 0.14, "the_cell's_moment_μB": 4, "moment_on_the_guest_μB": 3.13, "highest_filled_orbital": {"eV": 0.09, "percent_on_the_guest": 71}, "lowest_empty_orbital": {"eV": 0.68, "percent_on_the_guest": 72}}, "+1": {"nearest_atoms_Å": {"Ga": [2.52, 2.6], "Al": [2.58, 2.58], "As": [2.76, 2.77, 2.83, 2.86, 2.86, 2.89]}, "largest_move_of_a_host_atom_Å": 0.19, "the_cell's_moment_μB": 3, "moment_on_the_guest_μB": 2.77, "highest_filled_orbital": {"eV": 0.19, "percent_on_the_guest": 79}, "lowest_empty_orbital": {"eV": 1.32, "percent_on_the_guest": 73}}, "0": {"nearest_atoms_Å": {"Ga": [2.47, 2.47], "Al": [2.53, 2.55], "As": [2.83, 2.83, 2.85, 2.85, 2.86, 2.86]}, "largest_move_of_a_host_atom_Å": 0.06, "the_cell's_moment_μB": 2, "moment_on_the_guest_μB": 2.2, "highest_filled_orbital": {"eV": 0.88, "percent_on_the_guest": 76}, "lowest_empty_orbital": {"eV": 1.91, "percent_on_the_guest": 22}}}}, "HSE06": {"moments_and_shares": "Hirshfeld's and Voronoi's, in our DFT code", "by_charge": {"+2": {"nearest_atoms_Å": {"As": [2.46, 2.5, 2.5, 2.55], "Ga": [2.87, 2.98], "Al": [2.87, 2.88, 2.94, 2.96]}, "largest_move_of_a_host_atom_Å": 0.14, "the_cell's_moment_μB": 4, "moment_on_the_guest_μB": 3.32, "highest_filled_orbital": {"eV": -0.23, "percent_on_the_guest": 1}, "lowest_empty_orbital": {"eV": 1.49, "percent_on_the_guest": 54}}, "+1": {"nearest_atoms_Å": {"Ga": [2.55, 2.61], "Al": [2.58, 2.59], "As": [2.77, 2.77, 2.82, 2.85, 2.86, 2.89]}, "largest_move_of_a_host_atom_Å": 0.2, "the_cell's_moment_μB": 3, "moment_on_the_guest_μB": 2.79, "highest_filled_orbital": {"eV": -0.17, "percent_on_the_guest": 31}, "lowest_empty_orbital": {"eV": 2.15, "percent_on_the_guest": 18}}, "0": {"no_atom_moved_in_this_functional": true, "nearest_atoms_Å": {"Ga": [2.47, 2.47], "Al": [2.53, 2.55], "As": [2.83, 2.83, 2.85, 2.85, 2.86, 2.86]}, "largest_move_of_a_host_atom_Å": 0.06, "the_cell's_moment_μB": 2, "moment_on_the_guest_μB": 2.26, "highest_filled_orbital": {"eV": 0.96, "percent_on_the_guest": 55}, "lowest_empty_orbital": {"eV": 2.32, "percent_on_the_guest": 10}}}}, "DD-RSH-CAM": {"moments_and_shares": "Hirshfeld's and Voronoi's, in our DFT code", "by_charge": {"+2": {"nearest_atoms_Å": {"As": [2.49, 2.52, 2.52, 2.57], "Ga": [2.88, 2.98], "Al": [2.89, 2.89, 2.95, 2.97]}, "largest_move_of_a_host_atom_Å": 0.16, "the_cell's_moment_μB": 4, "moment_on_the_guest_μB": 3.6, "highest_filled_orbital": {"eV": -0.24, "percent_on_the_guest": 1}, "lowest_empty_orbital": {"eV": 2.16, "percent_on_the_guest": 12}}, "+1": {"nearest_atoms_Å": {"Ga": [2.56, 2.63], "Al": [2.59, 2.6], "As": [2.77, 2.78, 2.82, 2.85, 2.86, 2.89]}, "largest_move_of_a_host_atom_Å": 0.22, "the_cell's_moment_μB": 3, "moment_on_the_guest_μB": 2.96, "highest_filled_orbital": {"eV": -0.1, "percent_on_the_guest": 54}, "lowest_empty_orbital": {"eV": 2.28, "percent_on_the_guest": 12}}, "0": {"nearest_atoms_Å": {"Ga": [2.56, 2.61], "Al": [2.57, 2.57], "As": [2.75, 2.8, 2.83, 2.86, 2.87, 2.9]}, "largest_move_of_a_host_atom_Å": 0.21, "the_cell's_moment_μB": 4, "moment_on_the_guest_μB": 3.09, "highest_filled_orbital": {"eV": 1.83, "percent_on_the_guest": 12}, "lowest_empty_orbital": {"eV": 2.37, "percent_on_the_guest": 8}}}}}, "structure": {"host": {"relaxed_in": "r²SCAN", "relaxed_by": "our DFT code", "cell": {"a": 4.014, "c": 5.669}, "sites": [["Ga", "1a", 0, 0, 0], ["Al", "1c", 0.5, 0.5, 0.5], ["As", "2g", 0, 0.5, 0.2507]], "starting_structure": "an ordered model of a disordered alloy, made by putting other elements into a structure from the Materials Project or the Crystallography Open Database and relaxing it with the learned potential PET-OMat"}, "defect_in_r²SCAN": {"supercell_vectors_Å": [[-4.014, -8.028, -5.669], [4.014, -8.028, 5.669], [-8.028, 4.014, 5.669]], "the_16_nearest_atoms_from_the_guest_by_charge_Å": {"+2": [["As", -0.05, -2.03, -1.37], ["As", 1.97, 0.0, 1.51], ["As", -0.07, 2.07, -1.37], ["As", -2.06, 0.01, 1.48], ["Al", 1.99, 2.04, 0.03], ["Ga", -0.05, 0.03, -2.86], ["Al", 2.02, -2.05, 0.06], ["Al", -2.11, -2.05, 0.07], ["Al", -2.11, 2.07, 0.05], ["Ga", -0.05, -0.01, 2.99], ["As", 1.98, 0.01, -4.2], ["As", 3.99, -1.99, -1.37], ["As", 3.98, 2.02, -1.37], ["As", -2.07, 0.0, -4.21], ["As", 1.94, 4.03, 1.47], ["As", 1.94, -4.03, 1.47]], "+1": [["Ga", -2.11, 0.01, -1.39], ["Al", -0.02, 2.07, 1.53], ["Al", -0.05, -2.05, 1.55], ["Ga", 2.14, 0.05, -1.47], ["As", 1.96, -1.95, 0.05], ["As", 0.01, 0.03, -2.77], ["As", 1.99, 2.02, 0.05], ["As", -2.04, -2.0, 0.08], ["As", -2.01, 2.04, 0.06], ["As", -0.02, 0.02, 2.89], ["Al", -0.01, -2.0, -4.18], ["Ga", 1.96, -3.99, -1.36], ["Al", -0.01, 2.05, -4.19], ["Al", 3.98, -1.96, 1.48], ["Ga", -2.0, -4.0, -1.35], ["Ga", 1.98, 4.05, -1.37]], "0": [["Ga", -2.04, 0.02, -1.39], ["Ga", 2.03, 0.02, -1.41], ["Al", 0.0, -2.04, 1.5], ["Al", 0.0, 2.07, 1.49], ["As", 1.99, -2.01, 0.05], ["As", -2.01, -2.0, 0.07], ["As", -0.01, 0.02, -2.85], ["As", 0.01, 0.02, 2.85], ["As", 2.0, 2.04, 0.05], ["As", -2.0, 2.04, 0.07], ["Ga", -1.99, -3.99, -1.36], ["Al", -0.01, -2.0, -4.22], ["Ga", 1.99, -4.0, -1.38], ["Al", 0.0, 2.04, -4.22], ["Al", 4.0, -1.98, 1.46], ["Ga", -1.99, 4.04, -1.37]]}}}, "notes": {"on all the methods": ["Charges from +4 to −2 were calculated, in a supercell of 48 atoms whose images lie 10.6 Å apart. There, at one mean-value k-point, away from Γ, VASP relaxed 113 defect structures with PBEsol, and then, with r²SCAN, the best at each charge that the defect held. A relaxation stops, often at its first step in the second functional, once it is predicted to gain under 4 meV more in the first or 8 meV in the second (16 after its first step), and that gain is counted. One that runs out of steps may have up to 50 meV left. The size correction (after Kumagai and Oba) uses a static permittivity of 11.8. Of the structures in PBEsol, 48 began from random places, at charges of +3, +2, +1 and 0. Where PBEsol left other forms near the best there, the lowest few were relaxed in r²SCAN too. Last, six in PBEsol began from the best structure of a nearby charge. That stage, with its finds carried to nearby charges, lowered the first supercell's own state by 0.10 eV at +2.", "Only its likeliest places and some random ones were calculated, so a lower one may have been missed.", "A guest that takes a host atom's site, and leaves that atom between the others, can count as this defect too, but the search often misses such forms. The values aren't compared with those of the two as separate defects, which may cost less.", "Only the nearest neighbours are listed, so longer bonds may be left out.", "Every value leaves out spin–orbit coupling, which in r²SCAN narrows the host's gap by 0.10 eV (7%).", "The host was relaxed with its symmetry kept. On a coarser k-mesh that both codes took, VASP's gap with the supercell's PAW files differs from our DFT code's in HSE06 by −0.003 eV (−0.2%), and in DD-RSH-CAM by −0.003 eV (−0.2%).", "DD-RSH-CAM's share of exact exchange comes from the electronic permittivity in r²SCAN, and wasn't made self-consistent. Fitted to the screening in the random-phase approximation on r²SCAN's bands, its inverse range is 1.20 Å⁻¹.", "The search can still miss a lower structure. In 91 settled defects of a random sample, twelve further random starting structures at each charge that they held lowered the least energy at some Fermi level by over 0.1 eV in 11, in r²SCAN's first supercell. The median of those falls was 0.4 eV (17% of the gap), and the largest 1.9 eV. Counting unstable charges too, 27 of 424 states fell by over 0.1 eV. This record's values include no such further random structures.", "At a charge of +2, the stage with random starts replaced the search's earlier state, for a gain of under 0.5 eV. That earlier state didn't go on to any larger supercell or hybrid, where it could be the lower. ", "To scale any error here, 0.1 eV is 5.4% of this crystal's gap in HSE06. The tests and other runs of ours that the methods' notes cite mostly used earlier builds of the programs."], "on r²SCAN": ["Aligned by the mean electrostatic potential, HSE06's valence-band top lies 0.20 eV below r²SCAN's, and its conduction-band bottom 0.19 eV above r²SCAN's, whose gap is 1.45 eV with the supercell's settings. Unless it is said below, a deep level stays put while those edges move, so its depth changes by that edge's shift.", "With r²SCAN, VASP also relaxed the states that are stable or nearly so in a larger supercell, of 96 atoms whose images lie 13.9 Å apart, and corrected them likewise. That changed their energies by +0.03 eV at +3, +0.06 eV at +2, +0.02 eV at +1 and +0.03 eV at 0. In that cell they and the perfect crystal were last relaxed with four k-points in place of one, which by itself changed their energies by up to 0.04 eV. The results include those changes, while the structures and the relaxation that follows a capture are the first cell's. Any other charge takes the change of the nearest one that was repeated. Counting from the valence-band top, the first cell alone gave (+2/+1) at 0.27 eV; (+1/0) at 1.15 eV.", "At a charge of +2, with four unpaired electrons and 87% of the atoms' spin on one Fe, it has 4 As at 2.44 to 2.53 Å, 4 Al at 2.85 to 2.95 Å and 1 Ga at 2.86 Å. At a charge of +1, with three unpaired electrons and 95% of the atoms' spin on one Fe, it has 2 Ga at 2.52 to 2.60 Å, 2 Al at 2.58 Å and 6 As at 2.76 to 2.89 Å. At a charge of 0, with two unpaired electrons and 95% of the atoms' spin on one Fe, it has 2 Ga at 2.47 Å, 2 Al at 2.54 Å and 6 As at 2.83 to 2.86 Å.", "At a charge of 0 the defect can capture a hole from the valence-band top, which frees 1.16 eV. The atoms then move, by 2.0 amu^½ Å in mass-weighted distance, and give 0.25 eV to phonons, so the emission peaks at 0.91 eV. Of that relaxation, 0.04 eV is the correction for the cell's size, mostly for the ions' polarisation beyond it. The motion and its forces are only those within the cell. By the forces that set off that motion, the phonons' mean energy is 26 meV, and so the Huang–Rhys factor is 9.8. That makes the band 0.19 eV wide at half its height in the cold, and 0.28 eV at 300 K. The two states' parabolas cross 0.82 eV up, which is the classical barrier to capture without light. Any error in HSE06's gap passes into these energies. Stiff modes rule the phonons' mean energy, so the Huang–Rhys factor is a lower bound. This isn't the light of a transition within Fe's own d or f shells, which wasn't calculated. In our tests of an earlier version of this method in GaN, emission peaks were 0.15 to 0.9 eV too low, or 4 to 26% of its gap.", "Where Fe has a partly filled d or f shell, its levels are less sure, since r²SCAN misplaces such a shell. That near the valence-band top, and at so high a charge, (+2/+1) may not lie in the gap at all, given the error of the correction for the cell's size.", "With the Fermi level at the valence-band top, the formation energy is 7.67 eV at a charge of −2. By these runs that charge is never stable, and in a larger cell the defect may not keep it.", "No formation energy is given at a charge of +4, where the spin that lay lowest in PBEsol had some of its charge in a band, so that the one that was kept may be an excited state.", "At a charge of −1, where it isn't stable, the last carriers may be the band's own, which only so small a cell holds near the defect. The size correction reaches 1.5 eV in the first supercell, so the energy at a charge of +3 is less sure.", "The chemical potentials rest on energies at 0 K in r²SCAN, by our DFT code, of the elements, the host and any competing phases, each relaxed within its symmetry and searched for lower magnetic states in small cells. Those phases were picked from lists of known and predicted crystals by earlier calculations and learned potentials' estimates, so one may have been missed. Unmeasured cells that seem to be only the host with a little of the guest weren't counted."], "on HSE06": ["Our DFT code then relaxed the perfect cell and eight of the defect's structures in HSE06, on the same lattice. The perfect cell's atoms hardly moved. The valence-band top and the gap of 1.85 eV are HSE06's by our DFT code for the crystal's own cell, whose atoms were relaxed likewise, but on a k-mesh and with its symmetry kept. That hardly changed the gap.", "At each structure's end our DFT code searched for a lower electronic state, with the net spin free. The atoms were held in that search, so it can miss a state that is lower only once they have moved. At a charge of +4 it found a state 2.14 eV lower, with a net moment of 4.0 μB, which isn't counted, since a carrier is in a band or a wide orbital there, which gains too much by exchange with itself in so small a cell. At a charge of −2 the state that counts is that search's, with opposed moments and no net spin, and lies 0.76 eV below the state with no net spin from which the search began, which is part of its gain on relaxing.", "With r²SCAN, VASP also relaxed the states that are stable or nearly so in a larger supercell, of 96 atoms whose images lie 13.9 Å apart, and corrected them likewise. That changed their energies by +0.03 eV at +3, +0.06 eV at +2, +0.02 eV at +1 and +0.03 eV at 0. In that cell they and the perfect crystal were last relaxed with four k-points in place of one, which by itself changed their energies by up to 0.04 eV. HSE06 wasn't run in that cell, and its energies at those charges are given the same changes. Any other charge takes the change of the nearest one that was repeated.", "As the Fermi level rises through the gap, the defect's charge goes from +2 to +1, then 0. (+2/+1) lies 0.23 eV above the valence-band top and 1.61 eV below the conduction-band bottom. (+1/0) lies 1.64 eV above the valence-band top and 0.20 eV below the conduction-band bottom. No negative state was found to be stable in the gap (though the crossing (0/−1) lies only 0.43 eV inside the conduction band).", "Counting from the valence-band top, the study from r²SCAN's energies, in the same gap, has (+2/+1) at 0.23 eV; (+1/0) at 1.16 eV.", "At a charge of +2, with four unpaired electrons and 83% of the atoms' spin on one Fe, it has 4 As at 2.46 to 2.55 Å, 2 Ga at 2.87 to 2.98 Å and 4 Al at 2.87 to 2.96 Å. At a charge of +1, with three unpaired electrons and 93% of the atoms' spin on one Fe, it has 2 Ga at 2.55 to 2.61 Å, 2 Al at 2.59 Å and 6 As at 2.77 to 2.89 Å. At a charge of 0, with two unpaired electrons and 89% of the atoms' spin on one Fe, it has 2 Ga at 2.47 Å, 2 Al at 2.54 Å and 6 As at 2.83 to 2.86 Å.", "The defect's own relaxation in HSE06 gained 0.04 eV at +4, 0.01 eV at +3, 0.01 eV at +2, 0.01 eV at +1, 0.00 eV at 0, 0.00 eV at −1 and 0.78 eV at −2.", "At a charge of +2 the defect can capture an electron from the conduction-band bottom, which frees 1.61 eV. The atoms then rearrange, by 18.2 amu^½ Å in mass-weighted distance, and give 0.34 eV to phonons, so the emission peaks at 1.27 eV. An atom moves by 1.5 Å or more, even to the nearest copy of the final structure. Any error in HSE06's gap passes into these energies. One pair of parabolas doesn't describe so long a move, so the phonons' energy, the Huang–Rhys factor and the barrier can't be trusted. This isn't the light of a transition within Fe's own d or f shells, which wasn't calculated. This hybrid's light, as it's calculated here, wasn't checked against measurement.", "Where Fe has a partly filled d or f shell, its levels are less sure, since its starting structures and spins come from semilocal functionals, and a hybrid too can misplace such a shell. That near the valence-band top, and at so high a charge, (+2/+1) may not lie in the gap at all, given the error of the correction for the cell's size."], "on DD-RSH-CAM": ["Our DFT code then relaxed the perfect cell and nine of the defect's structures in DD-RSH-CAM, on the same lattice. The perfect cell's atoms moved by up to 0.01 Å, which gained 0.01 eV, and the defect's structures were given the same moves beforehand. The valence-band top and the gap of 2.01 eV are DD-RSH-CAM's by our DFT code for the crystal's own cell, whose atoms were relaxed likewise, but on a k-mesh and with its symmetry kept. That narrowed the gap by 0.01 eV. DD-RSH-CAM's share of exact exchange falls from 100% at short range to 10% at long range, which is the inverse of the crystal's electronic permittivity, and is half way between at 0.4 Å.", "A carrier is widely spread in the hybrid. Such an electron's level is less sure, and for interstitial 3d metals in Si has come out too shallow.", "At each structure's end our DFT code searched for a lower electronic state, with the net spin free. The atoms were held in that search, so it can miss a state that is lower only once they have moved. At a charge of 0 the state that counts is that search's, with four unpaired electrons, and lies 0.05 eV below the state with two unpaired electrons from which the search began, which is part of its gain on relaxing. At a charge of −2 the state that counts is that search's, with opposed moments and no net spin, and lies 2.56 eV below the state with no net spin from which the search began, which is part of its gain on relaxing.", "At a charge of 0 the defect was also relaxed from the structure and spin that it has in HSE06, which gave no clearly lower state that it holds tightly.", "With r²SCAN, VASP also relaxed the states that are stable or nearly so in a larger supercell, of 96 atoms whose images lie 13.9 Å apart, and corrected them likewise. That changed their energies by +0.03 eV at +3, +0.06 eV at +2, +0.02 eV at +1 and +0.03 eV at 0. In that cell they and the perfect crystal were last relaxed with four k-points in place of one, which by itself changed their energies by up to 0.04 eV. DD-RSH-CAM wasn't run in that cell, and its energies at those charges are given the same changes. Any other charge takes the change of the nearest one that was repeated.", "As the Fermi level rises through the gap, the defect's charge goes from +2 to +1, then 0. (+2/+1) lies 0.91 eV above the valence-band top and 1.11 eV below the conduction-band bottom. (+1/0) lies 1.94 eV above the valence-band top and 0.07 eV below the conduction-band bottom. No negative state was found to be stable in the gap (though the crossing (0/−1) lies only 0.25 eV inside the conduction band).", "Counting from the valence-band top, the study from r²SCAN's energies, in HSE06's gap of 1.8 eV, has (+2/+1) at 0.23 eV; (+1/0) at 1.16 eV. That puts (+2/+1) 1.62 eV and (+1/0) 0.69 eV below HSE06's conduction-band bottom.", "At a charge of +2, with four unpaired electrons and 90% of the atoms' spin on one Fe, it has 4 As at 2.49 to 2.57 Å, 2 Ga at 2.88 to 2.98 Å and 4 Al at 2.89 to 2.97 Å. At a charge of +1, with three unpaired electrons and 96% of the atoms' spin on one Fe, it has 2 Ga at 2.56 to 2.63 Å, 2 Al at 2.60 Å and 6 As at 2.77 to 2.89 Å. At a charge of 0, with four unpaired electrons and 77% of the atoms' spin on one Fe, it has 2 Ga at 2.56 to 2.61 Å, 2 Al at 2.57 Å and 6 As at 2.75 to 2.90 Å.", "In DD-RSH-CAM some of the charge is in a band at a charge of +4, so that state is left out.", "The defect's own relaxation in DD-RSH-CAM gained 0.02 eV at +3, 0.05 eV at +2, 0.02 eV at +1, 0.19 eV at 0, 0.15 eV at −1 and 2.77 eV at −2. At a charge of 0 a carrier has a wide orbital, which in so small a cell gains up to 0.19 eV too much by exchange with itself, so it may be bound that much less.", "At a charge of +2 the defect can capture an electron from the conduction-band bottom, which frees 1.11 eV. The atoms then rearrange, by 18.3 amu^½ Å in mass-weighted distance, and give 0.39 eV to phonons, so the emission peaks at 0.71 eV. An atom moves by 1.5 Å or more, even to the nearest copy of the final structure. Any error in DD-RSH-CAM's gap passes into these energies. One pair of parabolas doesn't describe so long a move, so the phonons' energy, the Huang–Rhys factor and the barrier can't be trusted. This isn't the light of a transition within Fe's own d or f shells, which wasn't calculated. This hybrid's light, as it's calculated here, wasn't checked against measurement.", "Where Fe has a partly filled d or f shell, its levels are less sure, since its starting structures and spins come from semilocal functionals, and a hybrid too can misplace such a shell."]}, "run_times": ["HSE06 single point, with a search for lower states, in our DFT code, 2 runs (48 to 49 atoms): 212 to 830 s each on 8 vCPUs (AMD EPYC).", "HSE06 relaxation, with a search for lower states, in our DFT code, 10 runs (48 to 49 atoms): 198 to 2,937 s each on 8 vCPUs (AMD EPYC, Intel Xeon).", "HSE06 band edges of the host in our DFT code, 2 runs (4 atoms): 8 to 16 s each on 16 vCPUs (Intel Xeon).", "HSE06 relaxation of the host's own cell in our DFT code (4 atoms): 9 s on 8 vCPUs (AMD EPYC).", "DD-RSH-CAM single point, with a search for lower states, in our DFT code, 2 runs (48 to 49 atoms): 738 to 5,130 s each on 8 vCPUs (Intel Xeon).", "DD-RSH-CAM relaxation, with a search for lower states, in our DFT code, 11 runs (48 to 49 atoms): 225 to 5,300 s each on 8 vCPUs (AMD EPYC, Intel Xeon).", "DD-RSH-CAM band edges of the host in our DFT code, 2 runs (4 atoms): 8 to 19 s each on 16 vCPUs (AMD EPYC, Intel Xeon).", "DD-RSH-CAM relaxation of the host's own cell in our DFT code (4 atoms): 11 s on 8 vCPUs (AMD EPYC).", "HSE06 single point of a reference in our DFT code (1 atoms): 43 s on 8 vCPUs (AMD EPYC).", "r²SCAN single point, with a search for lower states, in our DFT code, 4 runs (48 to 49 atoms): 42 to 354 s each on 8 vCPUs (AMD EPYC, Intel Xeon).", "r²SCAN single point of a reference in our DFT code (1 atoms): 4 s on 8 vCPUs (AMD EPYC)."]}